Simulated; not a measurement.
{"film": "amorphous In–Ga–Zn oxide (In:Ga:Zn = 1:3:2)", "defect": "an oxygen vacancy", "method": "Plane-wave PAW DFT in VASP 6.6.1, with the potentials In_d, Ga_d_GW, Zn, O and H, at 450 eV, in a periodic amorphous cell of about 72 metal atoms, made self-consistent at the one k-point (¼, ¼, ¼). Each run begins with a rough one in PBEsol, which in a charged cell gives a BRMIX warning, as it starts from neutral atoms. Every run is a single point at a structure that r²SCAN relaxed in our DFT code, in a cell that a learned potential had quenched. A defect's structure is a minimum from a search about one site. It needn't be the lowest there, nor its charge the stable one. The cell has one defect for about 100 O, and a uniform background cancels any charge. Its O are matched to the perfect film's by the least movement, which also names any vacant site, and a distance from the defect is from the nearest of that site and its H. r²SCAN and LAK are meta-GGAs, and HSE06 is a screened hybrid. A shift is a core electron's binding energy, as XPS sees it, less its element's mean in the perfect cell. An initial-state shift has no hole, and is that of the depth of r²SCAN's 1s level, for the metals too. A shift with the hole comes from the cost in total energy of taking an electron from one atom's O 1s, In 3d, Ga 2p or Zn 2p shell and out of the cell, while the valence electrons relax, without spin, and the atoms and the other core electrons are held. That cost less the 1s level's depth is set against its mean over eight O, or two atoms of that metal, drawn at random from the perfect cell, and the difference is added to the initial-state shift. A defect's cell is aligned with the perfect one on the levels of the half of the atoms that lie furthest from the defect. The atoms described are any hydroxyl's O, the nearest metal to any H on metal and, where electrons are trapped, the nearby metal or pair of metals whose spheres gain most s electrons in r²SCAN. Beside an H, those must also match the metals that hold the electrons in our DFT code. If that leaves no O or no metal, the most changed one is added, which is that within 4 Å whose 1s level the defect moves most, up or down. In, Ga and Zn count as bonded to O within 2.65, 2.35 and 2.5 Å, and to H within 2.45, 2.2 and 2.25, and H to O within 1.3.", "film's_making": "The film is modelled by 8 cubic, periodic and stoichiometric cells of 168 atoms, with no surface and no hydrogen of their own. A learned potential cooled each from a melt, at 10 K/ps from 1,900 to 700 K, at no pressure. r²SCAN relaxed the cells to zero pressure, though a cube keeps a shear stress of about 1 GPa, and aged them: it put a vacancy (neutral, and +2) or a proton at each O, or a hydride beside each metal atom, relaxed, undid that and relaxed again, and kept any form that was over 0.04 eV lower with no O–O or metal–metal bond. A wider search can still find lower ones. A sputtered or ALD film isn't made so, and its structure may differ.", "known_errors": "An initial-state shift can have the wrong sign beside a defect: in our first 450 or so defects, r²SCAN's hole added 0.4 to 1.0 eV at a hydroxyl, and took 0.3 to 1.0 eV from a metal with trapped electrons, 0.2 ± 0.1 from a hydride's metal and 0.1 ± 0.2 from an O beside a vacancy. Beside a charged defect that was alone, with no free carriers, the shifts would be roughly 0.2 eV higher for each positive charge and lower for each negative one, which can be 100% of them, and that isn't added. The few drawn atoms leave the zero of the shifts with a hole unsure by about 0.04 eV, or 8% of a shift of 0.5 eV. In five defects' cells, a cutoff of 600 eV or four k-points moved r²SCAN's shifts by at most 0.01 eV, or 2% of their mean size. Between gases, such shifts were within about 5% of those of PySCF with all electrons, though each metal had only two or three gases. No larger cell was tried, and no second code has repeated a film.", "lab_check": "Against hydroxyls' measured O 1s shifts in eight crystalline hydroxides and oxyhydroxides, r²SCAN's were 14% (0.16 eV) off on average, mostly too small, which passes our bar of 25%. LAK's and HSE06's were 12% off. In amorphous InGaZnO₄, ZnGa₂O₄ and ZnAl₂O₄, seven separations of O 1s from a metal's line, less the same in that metal's own oxide, were 92% (0.23 eV) off in r²SCAN, which misses that bar, though the sources themselves scatter by 0.1 to 0.3 eV. The shifts of metal–metal bonds in GaSe and InSe had the right sign and were 33% too small, but are too few for a test. No shift at a vacancy or a hydride was checked.", "series": "XPS shifts: oxygen vacancies in amorphous In–Ga–Zn oxide (In:Ga:Zn = 1:3:2)", "cell": {"name": "cell 8, site 94", "atoms_with_no_defect": "In12 Ga36 Zn24 O96", "side_Å": 12.84, "film's_density_g/cm³": 5.48}, "charge": "+2", "metals_about_the_vacant_site_in_the_perfect_film": "InGa2", "atoms_within_4_Å_of_the_defect_or_described_below,_by_their_numbers_in_this_cell,_xyz_in_Å": "the vacant site: 0.00 0.00 0.00; O 83: -1.73 0.56 0.21; In 1: -1.38 -0.29 -1.75; Ga 25: -0.84 2.18 0.66; O 164: -0.33 2.13 -1.47; O 161: -0.79 -1.63 1.95; Ga 47: -1.68 -0.01 2.25; O 152: -0.79 -2.37 -1.37; O 124: 0.41 -0.31 -2.82; Ga 43: 2.89 -0.38 0.09; O 79: 2.15 -1.95 -0.49; O 165: 2.49 0.55 1.62; O 106: 2.69 1.11 -0.91; Zn 56: 1.39 1.28 -2.39; Zn 49: -1.26 -2.84 0.55; O 132: -1.08 1.76 2.43; Zn 52: 1.24 -2.08 -2.25; O 92: 0.74 3.16 0.73; O 100: -3.49 -0.56 -1.27; Ga 30: -3.89 0.57 0.23; Ga 34: -1.98 2.93 -1.77; In 5: 2.91 2.60 0.79", "atoms": [{"line": "O 1s of atom 164", "is": "the most changed O within 4 Å", "neighbours_(and_how_many_O_each_metal_has)": "Ga at 1.87 Å (4 O), Zn at 2.13 Å (5 O), Ga at 2.19 Å (5 O), In at 2.26 Å (6 O)", "from_the_defect_Å": 2.6, "in_the_perfect_film": "Ga at 1.96 Å (5 O), Zn at 2.04 Å (5 O), In at 2.11 Å (6 O), Ga at 2.16 Å (5 O)", "moved_from_there_Å": 0.19, "initial-state_shift_in_r²SCAN_eV": 0.48, "of_which_the_change_from_the_perfect_film_eV": 0.62, "shift_with_the_hole_eV": {"r²SCAN": 0.15, "LAK": 0.18, "HSE06": 0.21}}, {"line": "Ga 2p of atom 34", "is": "the most changed metal within 4 Å", "neighbours": "O at 1.81, 1.85, 1.87 and 1.88 Å; nearest metal Ga at 2.79 Å", "from_the_defect_Å": 3.96, "in_the_perfect_film": "O at 1.85, 1.86, 1.92, 1.96 and 1.98 Å; nearest metal Ga at 2.85 Å", "moved_from_there_Å": 0.23, "initial-state_shift_in_r²SCAN_eV": 0.74, "of_which_the_change_from_the_perfect_film_eV": 0.87, "shift_with_the_hole_eV": {"r²SCAN": 0.69, "LAK": 0.72, "HSE06": 0.73}}], "other_atoms_within_4_Å": {"columns": "the atom (and its neighbours), its distance from the defect in Å, its initial-state shift in r²SCAN, and the change in that from the perfect film, in eV", "rows": ["O 83 (InGa3) 1.83 0.28 0.24", "In 1 (5 O, was 6 O) 2.25 0.34 0.30", "Ga 25 (5 O) 2.43 0.21 0.27", "O 161 (Ga2Zn) 2.66 0.02 -0.12", "Ga 47 (5 O, was 4 O) 2.81 -0.19 -0.03", "O 152 (InGaZn2) 2.86 0.52 0.18", "O 124 (In2Zn2) 2.87 -0.30 0.23", "Ga 43 (4 O) 2.92 -0.19 0.10", "O 79 (Ga2Zn) 2.94 0.04 0.06", "O 165 (In2Ga) 3.02 -0.26 -0.06", "O 106 (InGaZn2) 3.05 -0.04 0.03", "Zn 56 (5 O) 3.05 -0.06 0.17", "Zn 49 (4 O) 3.15 -0.09 0.01", "O 132 (InGa2) 3.19 -0.24 0.05", "Zn 52 (4 O) 3.30 -0.34 0.04", "O 92 (In2Ga2) 3.33 0.59 0.38", "O 100 (InGa2) 3.75 0.26 0.42", "Ga 30 (5 O) 3.94 0.64 0.59", "In 5 (6 O) 3.98 0.41 0.17"]}, "initial-state_shifts_in_r²SCAN_of_the_cell's_95_O": {"mean_change_from_the_perfect_film_of_the_11_within_4_Å_eV": 0.18, "greatest_eV": {"here": 1.07, "at_the_same_sites_in_the_perfect_film": 1.01}, "number_over_+0.8_eV": {"here": 3, "at_the_same_sites_in_the_perfect_film": 2}}, "rough_addition_to_the_shifts_beside_the_defect_if_it_were_alone,_with_no_background_or_free_carriers,_as_a_point_charge_in_the_film's_calculated_static_permittivity_eV": 0.46, "mean_seconds_for_one_hole_on_16_vCPUs,_with_the_last_two_starting_from_r²SCAN's_orbitals": {"the start in PBEsol": 290, "r²SCAN": 552, "LAK": 538, "HSE06": 3342}, "run_times": ["r²SCAN ground state, with core levels and field gradients, in VASP, 2 runs (167 to 168 atoms): 801 to 898 s each on 16 vCPUs (AMD EPYC, Intel Xeon).", "single points with a core hole in r²SCAN, then LAK, then HSE06, in VASP, 2 runs (167 atoms): 4,302 to 5,145 s each on 16 vCPUs (AMD EPYC).", "LAK ground state, with core levels and field gradients, in VASP (167 atoms): 837 s on 16 vCPUs (AMD EPYC).", "HSE06 ground state, with core levels and field gradients, in VASP (167 atoms): 3,843 s on 16 vCPUs (AMD EPYC)."]}